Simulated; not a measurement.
{"kind": "a ferroelectric domain wall's energy and its barrier to moving", "material": "GaN", "phase": "wurtzite (P6₃mc), whose non-polar parent has flat hexagonal layers. That phase is assumed, and needn't be the stable one, nor switch in practice", "condition": "a bulk crystal strained across its polar axis, by +2% in both directions, with c relaxed, as in a film", "wall": "180° wall on (11-20), the armchair inversion boundary", "method": "Plane-wave PAW DFT at 0 K, with no applied field and no zero-point energy, in our DFT code, whose builds are named with the runs below. The main method is r²SCAN+rVV10, on whose forces the structures were relaxed. The periodic cell has 60 sites and two walls, and is 24 Å long. Its first two vectors are the single domain's, and its third was free, under that domain's own stress, so that the energies are enthalpies. The two domains were joined at a plane and relaxed, from 3 starts. The learned potential PET-MAD then relaxed 15 shaken or shifted copies of one wall, and found no other low form that passed our tests. The step is a climbing elastic band of 7 images, on which one wall moves by 1.62 Å to its next like place, everywhere at once. PET-MAD relaxed 4 starting paths, and DFT 1 of them, with steps that the potential proposed. All that was done again in r²SCAN and PBEsol, each from its own relaxed crystal. The values in LDA and HSE06 are single points on the main method's structures, stretched to each one's own lattice, which tend to agree better than separate relaxations would. Our DFT code's energies are on a 4×4×1 k-mesh through Γ, where the relaxations had it shifted, at a cutoff of 540 eV (510 in HSE06). Its search for lower electronic states was on for each of those points, which were closed shells, without spin. A real wall moves far more easily, by small nuclei and with the help of heat.", "numerical_checks": "In a few early wurtzites and PbTiO₃, VASP's wall energies and barriers on the same structures lay within 3% of these. In 19 walls a search three times as wide changed no energy by over 0.1%, and lowered no barrier by over 3.4 mJ/m² (7%). In short cells of 17 wurtzites and PbTiO₃ the RPA's wall energies lay 3 to 14% over r²SCAN's, and its barriers within 9%. In AgI, CuI and CuBr its energies were 25 to 290% higher, and its barriers up to 41%. In nine fluorites its energies lay within 3%, but for the Pbca wall's, which were about 10 mJ/m² (35 to 71%) lower, and its barriers were up to 54% higher. In longer cells GaN's values moved by under 1%, and the energy and barrier of PbTiO₃'s 90° wall by 1.5 and 11%.", "series": ["The 180° wall on (11-20), the armchair inversion boundary, in bulk GaN that is strained across its polar axis, changing the biaxial strain"], "lab_check": "No measured barrier or binding energy was found, nor any directly measured wall energy, so those are unchecked. The main method met five of six marks on walls' structure and gap, which were set beforehand. At GaN's (10-10) wall one domain's Ga layers lie 7.5 pm along c from the other's N layers, against a measured 8 ± 1 (7% less), and the wall expands by 4.7 pm, against 0 ± 4, which is the miss (1.7% of the planes' spacing; Labat et al., doi:10.1021/acsnano.5b03857). That plane is lower than (11-20), as is seen. The gap there is unchanged within 0.4%, where luminescence suggests a fall of 0.55% (arXiv:1607.04036). That met its mark only barely, so small changes of a gap shouldn't be trusted. In GaN with 31% Sc, the steps between facing columns are 2% larger for the metals, and 15% smaller for N, than those imaged in a film that its authors modelled at that share (arXiv:2312.08645).", "wall_energy_mJ_per_m2": {"r²SCAN+rVV10": 351.1, "r²SCAN": 330.8, "PBEsol": 326.6, "LDA": 356.0, "HSE06": 320.0}, "barrier_to_one_step_mJ_per_m2": {"r²SCAN+rVV10": 274.4, "r²SCAN": 274.3, "PBEsol": 262.1, "LDA": 278.2, "HSE06": 275.2}, "agreement": "The methods agree on the sign of the wall's energy, and span 10% of the largest value. The methods agree on the sign of the barrier, and span 6% of the largest value.", "frame": "The wall lies in the xy plane, with the domain A above it and B below, and a step moves it upwards, so that B grows. From the non-polar parent, A's cations are shifted against its anions towards +x, and B's towards −x, and at a 90° wall both towards +z as well. A row is a line of atoms along x.", "in_r²SCAN+rVV10": {"single_domain": {"lattice_Å": {"a": 3.24, "c": 5.124}, "tensile_stress_GPa": {"a": 8.4, "c": 0.0}, "change_of_polarisation_as_the_wall_passes_by_Berry_phases_µC_per_cm2": 253.5}, "expansion_across_the_wall_pm": 6, "offset_of_A's_cation_lattice_from_B's_along_x_and_y_pm": [69, 0], "rows_across_the_wall": {"columns": "element, height above the wall (Å), shift along x (Å) from the middle of its three anions in the basal plane and the two along c", "rows": ["Ga -5.7 -0.607", "Ga -5.7 -0.607", "Ga -4.1 -0.609", "Ga -4.1 -0.609", "Ga -2.4 -0.609", "Ga -2.4 -0.609", "Ga -0.8 -0.480", "Ga -0.8 -0.480", "Ga 0.8 0.480", "Ga 0.8 0.480", "Ga 2.4 0.609", "Ga 2.4 0.609", "Ga 4.1 0.609", "Ga 4.1 0.609", "Ga 5.7 0.607", "Ga 5.7 0.607"]}, "bonds_and_charges": {"about": "An ion's neighbours are the counter-ions within 1.27 times the mean of its three shortest bonds.", "in_a_domain": {"Ga": {"ions_by_number_of_neighbours": {"4": 2}, "shortest_mean_longest_bond_Å": [1.955, 1.964, 1.967], "least_and_most_Bader_charge": [1.66, 1.66]}, "N": {"least_and_most_Bader_charge": [-1.66, -1.66]}}, "within_2.9_Å_of_the_wall": {"Ga": {"ions_by_number_of_neighbours": {"4": 8}, "shortest_mean_longest_bond_Å": [1.931, 1.96, 1.983], "least_and_most_Bader_charge": [1.66, 1.67]}, "N": {"least_and_most_Bader_charge": [-1.67, -1.66]}}, "the_same_at_the_top_of_the_step": {"Ga": {"ions_by_number_of_neighbours": {"4": 6}, "shortest_mean_longest_bond_Å": [1.914, 1.974, 2.43], "least_and_most_Bader_charge": [1.64, 1.68]}, "N": {"least_and_most_Bader_charge": [-1.69, -1.66]}}}, "step": {"wall's_area_in_the_cell_Å2": 28.8, "images'_energies_meV": [0, 183, 422, 493, 413, 493, 422, 183, 0], "share_of_the_step's_dipole_by_formal_charges": [0.0, 0.12, 0.24, 0.33, 0.5, 0.67, 0.76, 0.88, 1.0], "furthest_move": "Ga, by 0.65 Å", "order": "The cell's 2 moving rows go one after another.", "field_that_would_tilt_every_image_below_the_start_to_first_order_MV_per_cm": 24.0}}, "in_r²SCAN": {"lattice_Å": {"a": 3.247, "c": 5.135}, "tensile_stress_GPa": {"a": 8.3, "c": 0.0}, "change_of_polarisation_as_the_wall_passes_by_Berry_phases_µC_per_cm2": 252.7}, "in_PBEsol": {"lattice_Å": {"a": 3.246, "c": 5.135}, "tensile_stress_GPa": {"a": 7.9, "c": 0.0}, "change_of_polarisation_as_the_wall_passes_by_Berry_phases_µC_per_cm2": 253.0}, "band_edges": {"about": "On the k-mesh, with the potentials lined up in the middles of the domains.", "r²SCAN+rVV10": {"gap_of_a_single_domain_eV": 2.119, "gap_of_the_cell_with_walls_eV": 2.093, "shifts_of_its_valence_and_conduction_edges_eV": [0.05, 0.02]}, "HSE06": {"gap_of_a_single_domain_eV": 2.949, "gap_of_the_cell_with_walls_eV": 2.926, "shifts_of_its_valence_and_conduction_edges_eV": [0.04, 0.02]}}, "structure_in_r²SCAN+rVV10": {"about": "The atoms within 5.5 Å of the plane where the domains were joined, in Å.", "cell": [[5.124, 0.0, 0.0], [0.0, 5.613, 0.0], [0.0, 2.805, 24.416]], "atoms": ["Ga -0.431 1.780 -4.077", "Ga 2.131 3.648 -4.077", "N 0.177 3.650 -4.074", "N 2.739 1.778 -4.074", "Ga -0.431 4.588 -2.451", "Ga 2.131 0.840 -2.451", "N 0.181 0.839 -2.457", "N 2.743 4.588 -2.457", "Ga -0.410 1.802 -0.861", "Ga 2.152 3.626 -0.861", "N 0.170 3.644 -0.854", "N 2.732 1.783 -0.854", "Ga 0.241 4.608 0.869", "Ga 2.803 0.820 0.869", "N -0.338 0.838 0.862", "N 2.224 4.590 0.862", "Ga 0.262 1.781 2.458", "Ga 2.825 3.646 2.458", "N -0.350 3.645 2.464", "N 2.212 1.782 2.464", "Ga 0.262 4.586 4.084", "Ga 2.824 0.841 4.084", "N -0.346 0.843 4.082", "N 2.216 4.584 4.082"]}, "run_times": ["r²SCAN+rVV10 relaxation of the unit cell in our DFT code, with starts or steps proposed by the learned potential PET-MAD, and its Berry phases, 2 runs (4 atoms): 25 to 31 s each on 8 vCPUs (AMD EPYC).", "r²SCAN+rVV10 relaxations and elastic bands of a clean wall in our DFT code, with starts or steps proposed by the learned potential PET-MAD (60 atoms): 589 s on 8 vCPUs (AMD EPYC).", "r²SCAN+rVV10 single points in our DFT code, with a search for lower electronic states (60 atoms): 70 s on 8 vCPUs (AMD EPYC).", "LDA relaxation of the unit cell in our DFT code, with starts or steps proposed by the learned potential PET-MAD, and its Berry phases, 2 runs (4 atoms): 28 to 42 s each on 8 vCPUs (AMD EPYC).", "LDA single points in our DFT code, with a search for lower electronic states (60 atoms): 45 s on 8 vCPUs (AMD EPYC).", "HSE06 relaxation of the unit cell in our DFT code, with starts or steps proposed by the learned potential PET-MAD, 2 runs (4 atoms): 28 to 32 s each on 8 vCPUs (AMD EPYC).", "HSE06 single points in our DFT code, with a search for lower electronic states (60 atoms): 33 s on one H200.", "r²SCAN relaxation of the unit cell in our DFT code, with starts or steps proposed by the learned potential PET-MAD, and its Berry phases, 2 runs (4 atoms): 25 to 27 s each on 8 vCPUs (AMD EPYC).", "r²SCAN relaxations and elastic bands of a clean wall in our DFT code, with starts or steps proposed by the learned potential PET-MAD (60 atoms): 513 s on 8 vCPUs (AMD EPYC).", "r²SCAN single points in our DFT code, with a search for lower electronic states (60 atoms): 58 s on 8 vCPUs (AMD EPYC).", "PBEsol relaxation of the unit cell in our DFT code, with starts or steps proposed by the learned potential PET-MAD, and its Berry phases, 2 runs (4 atoms): 22 s each on 8 vCPUs (AMD EPYC).", "PBEsol relaxations and elastic bands of a clean wall in our DFT code, with starts or steps proposed by the learned potential PET-MAD (60 atoms): 707 s on 8 vCPUs (AMD EPYC).", "PBEsol single points in our DFT code, with a search for lower electronic states (60 atoms): 42 s on 8 vCPUs (AMD EPYC)."]}